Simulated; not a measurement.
{"formula": "PbSnWO6", "space_group": "P-31c", "property": "band gap", "method": {"name": "HSE06, without phonons or spin–orbit coupling, but for the values that name the coupling", "program": "dft", "known_error": "In our tests on 25 oxides of early transition metals to which it gave 2 to 4 eV, HSE06 missed the measured gap, mostly an edge of absorption, by 0.4 eV on average, and was usually too wide."}, "notes": ["The change that spin–orbit coupling makes to the gap is from HSE06 made self-consistent with it."], "values": {"band_gap_eV": 2.48, "gap_type": "direct", "valence_top_at": "Γ", "conduction_bottom_at": "Γ", "least_direct_gap_eV": 2.48, "band_gap_with_spin_orbit_eV": 2.44, "least_direct_gap_with_spin_orbit_eV": 2.44}, "structure": {"cell": {"a": 5.365, "c": 10.503}, "sites": [["Pb", "2b", 0, 0, 0], ["Sn", "2c", "1/3", "2/3", 0.25], ["W", "2d", "2/3", "1/3", 0.25], ["O", "12i", 0.0184, 0.3942, 0.6459]], "relaxed_in": "r²SCAN", "starting_structure": "a calculated one from the Alexandria database"}, "ground_state": {"method": "r²SCAN", "program": "dft", "energy_above_hull_meV_per_atom": 108, "band_gap_eV": 1.72, "band_gap_with_spin_orbit_eV": 1.69, "magnetic_order": "none"}, "run_times": {"this_property": ["HSE06 single point with band energies (18 atoms, 48 k-points, bands at 2 k-points): 58 s on 16 vCPUs (Intel Xeon).", "HSE06 single point (18 atoms, 18 k-points): 19 s on 16 vCPUs (Intel Xeon).", "HSE06+SOC single point (18 atoms, 18 k-points): 1.7 min on 16 vCPUs (Intel Xeon).", "Together these used 48 vCPU-minutes."]}}